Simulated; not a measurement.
{"formula": "Fe2Sb3As", "space_group": "Pm", "property": "plasma frequency and Fermi velocity", "method": {"name": "r²SCAN", "program": "The DFT code and BoltzTraP2 26.3.1", "known_error": "In our tests on 28 metals, its plasma frequencies missed the measured ones by 13% in the median and were mostly too high, most of all in the magnets Fe and FeSn, at 1.7 and 2.6 times the measured."}, "notes": ["BoltzTraP2 interpolated the bands from 1220 irreducible k-points. The sums over the Fermi surface are at 300 K, without spin–orbit coupling. The plasma frequency is Drude's, unscreened. All electrons are taken to have one mean free path λ, which isn't calculated. Correlations that make electrons heavier are left out.", "These are the figures of the magnetic order that is given, and can change much with that order.", "The remaining notes are on the crystal's structure and ground state.", "r²SCAN puts the magnetic metals Cr, Fe and Co too low in energy beside many of their compounds, so one that has been made can seem unstable, most of all where that element is among its competing phases.", "r²SCAN can give a metal moments that are too large, or that the real one lacks, and can choose the wrong order."], "structure": {"cell": {"a": 5.554, "b": 3.364, "c": 6.381, "beta": 91.53}, "sites": [["Fe", "1a", 0, 0, 0], ["Fe", "1b", 0.4663, 0.5, 0.4783], ["Sb", "1a", 0.1716, 0, 0.6259], ["Sb", "1a", 0.7685, 0, 0.346], ["Sb", "1b", 0.662, 0.5, 0.8525], ["As", "1b", 0.2855, 0.5, 0.1342]], "relaxed_in": "r²SCAN", "starting_structure": "a calculated one from the Open Quantum Materials Database"}, "values": {"plasma_frequency_eV": 2.48, "rms_fermi_velocity_1e5_m_per_s": 4.1, "resistivity_times_mean_free_path_1e-16_ohm_m2": 36.2, "lowest_plasma_frequency_eV": 1.58, "highest_plasma_frequency_eV": 3.62, "resistivity_times_mean_free_path_along_best_axis_1e-16_ohm_m2": 18.4, "resistivity_times_mean_free_path_along_worst_axis_1e-16_ohm_m2": 73.9, "spin_polarisation_of_current_percent": 11}, "ground_state": {"method": "r²SCAN", "program": "dft", "energy_above_hull_meV_per_atom": 90, "magnetic_order": "ferrimagnetic"}, "notes_on_the_results": {"notes": ["The plasma frequency is 3.62 eV along b, 1.68 at 20° from c and 1.58 at 20° from the normal to the bc plane, with a root mean square of 2.48.", "The resistivity times λ is 18.4 × 10⁻¹⁶ Ω m² along b, 66.8 at 18° from [10−1] and 73.9 at 10° from [101], with a harmonic mean of 36.2.", "The mean plasma frequency is 1.85 eV for the majority spin and 1.66 eV for the minority spin, which add in squares. In these sums the two spins have 0.16 and 0.12 states per eV and atom, with root-mean-square velocities of 4.00 and 4.25 × 10⁵ m/s. With one relaxation time, the current's spin polarisation is 11%, in favour of the majority spin."]}, "run_times": {"this_property": ["r²SCAN single point with band energies, 6 runs (6 atoms, 720 k-points, spin-polarised): from 34 s (bands at 171 k-points) to 46 s (bands at 320 k-points) on 16 vCPUs (AMD EPYC), summing to 4.2 min.", "BoltzTraP2, band interpolation and Boltzmann transport, 3 runs (6 atoms, 11 bands): from 7 s (171 irreducible k-points) to 13 s (1,220 irreducible k-points) on 4 vCPUs (AMD EPYC), summing to 29 s.", "Together these used 69 vCPU-minutes."]}}